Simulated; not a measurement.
{"material": "amorphous SiO₂/largely crystalline HfO₂ with an oxide layer of 75% Ti and 25% Dy", "family": "dipole layers between amorphous silica and largely crystalline hafnia", "design": {"dopant": "Dy", "codopant": "Ti", "share": 75}, "added_cations_1e14_per_cm2": {"Dy": 1.81, "Ti": 5.44}, "method": "Learned potentials made this structure. NEP89 quenched the two films, and PET-MAD relaxed them, and then, with every mass set to 25 u, melted the middle of the stack at 5000 K, held it at 3200 K for 4.5 ps, cooled it to 1400 K in 9 ps and then to 100 K, and relaxed it. r²SCAN in our DFT code at 500 eV (PAW, Γ point, dipole correction) then relaxed it for up to 12 steps, towards 0.12 eV/Å. Atoms tagged 0 stayed where the potentials put them, and those tagged 2 moved as one body. The undoped stacks' and crystalline oxides' values were calculated beforehand in our DFT code, with the same PAW files. A threshold shift is the vacuum step of a blank, which is the same stack with a layer of HfO₂, less this stack's. The learned potential is poor for open 4f shells, so it melted Y in place of Dy, and only the DFT relaxation tells the two apart. There Dy is trivalent, with its 4f electrons held in the core, so their levels are left out of the gap.", "check_against_measurements": "This method missed its check: for six elements, differences between mean shifts were 0.32 V off, where 0.25 was allowed and predicting no change gives 0.44. That supports a large change's direction, and not its size. The other quantities are unchecked. Measured with Dy alone, in other stacks: about −0.25 V from a 1 nm cap, of which an unknown share reached the interface (Van Elshocht et al., Journal of Vacuum Science and Technology B 27, 209, 2009). Measured with Ti alone, in other stacks: about +0.25 V for 1 nm of its oxide (Maeng et al., Applied Physics Letters 96, 082905, 2010).", "limits": "There is no silicon channel, gate metal or fixed charge, and the layer was put at the interface by hand. The potentials have no explicit long-range electrostatics. PET-MAD's energies favour large dipoles more than r²SCAN's do, so it probably exaggerates differences between layers. The slab's free faces can set its gap. The melt's height is fixed by an assumed volume for each oxide, which the added thickness mostly repeats.", "note": "This is one small glass. Its step scatters from glass to glass by 0.6 to 1.2 V, depending on the layer, so only the mean of many is a prediction. A state's shares are as our DFT code divides it among the atoms, and another division would give other shares.", "caution": "Some of these results are doubtful; see the notes after them.", "zero_of_the_shifts": "The blank only adds HfO₂ to HfO₂, which should shift nothing, yet its vacuum step lies 0.26 ± 0.05 V from that of the stack with no layer, for an unknown cause. So the zero of these shifts is unsure by about that much, and those from the blank were mostly more negative than the measured ones. This layer's mean shift is negative from the blank and positive from the stack with no layer, so the calculation doesn't show which way it moves a threshold.", "threshold_shift_of_all_cells_V": {"mean": -0.011, "standard_error": 0.064, "cells": 127, "mean_from_the_stack_with_no_layer": 0.257}, "r2SCAN": {"vacuum_step_hafnia_less_silica_eV": -1.346, "slab_gap_eV": 3.073, "highest_filled_state_shares": {"O": 0.95, "Si": 0.01, "Hf": 0.02, "Dy": 0.02, "Ti": 0.01}, "lowest_empty_state_shares": {"O": 0.2, "Si": 0.02, "Hf": 0.01, "Dy": 0.0, "Ti": 0.77}, "threshold_shift_V": -0.431, "largest_force_left_eV_per_angstrom": 0.15, "dopants": {"Dy": {"effective_coordination_number": 4.9, "oxygen_bond_angstrom": 2.227, "share_of_its_oxygens_on_Si": 0.44, "share_of_its_oxygens_on_Hf": 0.56}, "Ti": {"effective_coordination_number": 4.15, "oxygen_bond_angstrom": 1.872, "share_of_its_oxygens_on_Si": 0.48, "share_of_its_oxygens_on_Hf": 0.57}}, "Si_O_Si_bridges": 39, "oxygens_on_one_Si": 18, "O_O_bonds": 0}, "structure_from_the_learned_potentials": {"cell_angstrom": [10.5, 10.5, 30.0], "elements": "O O Si O Si Si Si O O O O Si O O O O O O O Si O Si O Si O Si Si O O Si O Si O O O O O Si O O Si O Si Si O O Si O O O O Si Si O O O Si O Si O O O O O O O O Si O Si Si O O O O O Hf O O Hf Hf Hf O O Hf O O O O O Hf O O Hf Hf Hf Hf O O O O O Hf O Hf O O O Hf O O O O O O O Hf Hf Hf Hf Hf O Hf Hf O O O O O O Hf O O Hf O O O Hf O O Hf O O O Dy O O Ti Dy O O Ti O O O O Ti O O O O O Ti O Ti O Ti", "tags": "10101110010010010110101010010010010000111011101000000100111001110110001011212111111121122221121212111121122121122222111111212111111121111221111111111111111111111111111", "positions_angstrom": [[3.507, 1.7, 10.422], [4.858, 1.587, 7.941], [5.196, 7.121, 9.726], [4.294, 5.002, 7.019], [7.075, 4.971, 16.25], [9.464, 4.047, 12.323], [5.35, 8.826, 11.372], [9.667, 4.363, 6.424], [8.791, 8.791, 8.567], [9.678, 3.383, 10.847], [9.619, 6.216, 8.087], [8.195, 3.984, 7.044], [4.653, 7.238, 11.35], [8.882, 0.385, 5.472], [7.023, 5.058, 6.688], [7.033, 1.904, 15.289], [2.601, 3.229, 6.208], [5.777, 9.324, 12.843], [6.187, 4.387, 15.014], [2.325, 1.642, 6.308], [8.23, 6.052, 15.823], [7.65, 1.052, 6.318], [5.769, 4.496, 11.959], [9.894, 7.629, 8.823], [5.773, 1.863, 12.502], [5.708, 5.776, 7.276], [1.197, 8.036, 6.548], [0.249, 3.76, 13.282], [0.794, 8.129, 8.145], [0.125, 5.529, 6.993], [9.272, 5.676, 12.205], [8.999, 10.402, 8.573], [2.305, 1.253, 7.912], [6.256, 8.357, 10.074], [0.942, 1.291, 5.566], [7.701, 0.554, 7.87], [5.988, 5.991, 8.864], [3.509, 1.893, 8.818], [0.454, 10.377, 12.419], [9.037, 8.412, 12.359], [1.537, 6.831, 14.206], [0.524, 9.231, 5.695], [9.48, 9.867, 12.928], [6.66, 3.19, 11.94], [1.21, 4.563, 18.324], [8.339, 3.732, 8.641], [0.09, 0.008, 15.584], [3.242, 3.494, 8.828], [4.696, 9.592, 7.384], [5.389, 7.23, 6.614], [7.774, 2.646, 6.265], [4.857, 0.524, 6.683], [4.173, 8.086, 7.292], [7.131, 2.624, 10.511], [3.883, 7.493, 8.786], [3.593, 0.827, 5.699], [8.61, 2.635, 9.859], [4.498, 10.079, 10.844], [9.936, 7.122, 11.942], [1.544, 5.079, 7.653], [6.196, 0.616, 5.785], [3.945, 3.521, 14.112], [2.446, 5.527, 13.76], [10.206, 7.33, 10.372], [0.556, 6.672, 5.927], [9.13, 1.056, 9.764], [3.106, 10.034, 12.989], [10.387, 0.167, 6.052], [2.803, 8.039, 6.431], [2.924, 4.26, 7.423], [1.755, 0.425, 13.232], [10.269, 0.291, 7.663], [4.952, 2.684, 21.169], [8.469, 0.948, 21.754], [6.054, 4.439, 22.704], [7.75, 3.76, 17.159], [1.779, 6.185, 23.681], [5.087, 6.207, 21.15], [9.91, 1.393, 16.058], [1.642, 6.163, 19.817], [4.905, 6.118, 18.916], [4.388, 9.149, 14.673], [7.541, 6.288, 20.076], [8.416, 7.933, 21.776], [9.464, 0.937, 23.459], [1.82, 3.636, 15.727], [3.39, 4.835, 19.833], [6.052, 0.939, 22.711], [8.25, 2.686, 23.805], [3.109, 7.937, 23.642], [6.942, 6.191, 22.086], [9.565, 9.752, 14.557], [9.644, 2.876, 19.221], [1.779, 9.683, 23.684], [4.047, 7.905, 21.818], [6.942, 2.688, 22.086], [1.136, 3.022, 19.89], [8.248, 6.181, 23.801], [3.37, 7.631, 19.834], [9.298, 5.482, 18.341], [4.507, 3.15, 16.884], [0.399, 7.813, 20.473], [9.466, 4.437, 23.446], [4.716, 0.889, 14.605], [6.744, 0.449, 13.901], [3.105, 0.935, 23.632], [0.028, 2.679, 22.742], [5.349, 0.748, 18.084], [6.942, 9.689, 22.089], [8.358, 4.339, 21.607], [2.621, 6.242, 21.858], [8.248, 9.683, 23.812], [0.027, 6.184, 22.745], [0.026, 9.683, 22.754], [6.052, 7.939, 22.713], [0.739, 4.432, 24.518], [4.008, 4.46, 21.801], [4.069, 0.918, 21.844], [4.386, 9.665, 18.757], [8.009, 4.305, 19.453], [4.752, 2.401, 18.942], [0.73, 4.704, 20.784], [9.464, 7.937, 23.454], [8.864, 8.089, 19.754], [3.107, 4.439, 23.63], [2.334, 9.52, 18.458], [9.915, 9.758, 19.196], [0.565, 1.087, 20.368], [3.988, 9.039, 16.659], [5.021, 9.632, 21.121], [2.061, 8.121, 16.858], [2.53, 9.65, 21.782], [0.739, 0.937, 24.528], [8.927, 0.987, 19.747], [5.647, 8.058, 18.551], [6.105, 5.872, 17.187], [2.738, 2.681, 18.535], [1.778, 2.684, 23.679], [0.738, 7.931, 24.526], [7.607, 9.662, 20.154], [1.228, 9.688, 20.085], [3.346, 5.984, 17.461], [7.27, 2.384, 20.075], [2.528, 2.731, 21.746], [6.706, 7.918, 16.587], [0.674, 6.651, 15.568], [8.017, 0.898, 17.896], [2.63, 4.196, 17.346], [4.809, 5.558, 13.535], [8.033, 3.432, 12.843], [5.231, 7.351, 14.678], [4.075, 0.996, 11.952], [6.45, 9.607, 15.291], [8.647, 7.929, 17.668], [0.582, 9.379, 16.573], [2.544, 8.022, 14.735], [8.304, 2.01, 16.647], [8.295, 0.399, 12.654], [2.353, 1.887, 12.808], [3.62, 0.815, 19.908], [5.892, 4.283, 19.182], [0.846, 7.105, 18.081], [5.094, 2.668, 15.257], [0.772, 7.264, 12.854], [9.729, 6.564, 17.058], [1.424, 0.509, 14.796], [1.994, 3.629, 13.985]]}, "structure_after_r2SCAN": {"cell_angstrom": [10.5, 10.5, 30.0], "elements": "O O Si O Si Si Si O O O O Si O O O O O O O Si O Si O Si O Si Si O O Si O Si O O O O O Si O O Si O Si Si O O Si O O O O Si Si O O O Si O Si O O O O O O O O Si O Si Si O O O O O Hf O O Hf Hf Hf O O Hf O O O O O Hf O O Hf Hf Hf Hf O O O O O Hf O Hf O O O Hf O O O O O O O Hf Hf Hf Hf Hf O Hf Hf O O O O O O Hf O O Hf O O O Hf O O Hf O O O Dy O O Ti Dy O O Ti O O O O Ti O O O O O Ti O Ti O Ti", "tags": "10101110010010010110101010010010010000111011101000000100111001110110001011212111111121122221121212111121122121122222111111212111111121111221111111111111111111111111111", "positions_angstrom": [[3.531, 1.622, 10.421], [4.858, 1.587, 7.941], [5.152, 7.062, 9.738], [4.294, 5.002, 7.019], [6.644, 4.501, 16.289], [9.204, 3.9, 12.304], [5.187, 8.635, 11.461], [9.667, 4.363, 6.424], [8.791, 8.791, 8.567], [9.535, 3.281, 10.849], [9.619, 6.216, 8.087], [8.195, 3.984, 7.044], [4.529, 7.053, 11.308], [8.882, 0.385, 5.472], [7.023, 5.058, 6.688], [6.748, 1.545, 15.373], [2.601, 3.229, 6.208], [5.546, 8.945, 12.98], [5.774, 3.987, 15.024], [2.325, 1.642, 6.308], [7.982, 5.308, 15.844], [7.65, 1.052, 6.318], [5.535, 4.219, 11.951], [9.894, 7.629, 8.823], [5.618, 1.61, 12.514], [5.708, 5.776, 7.276], [1.197, 8.036, 6.548], [-0.028, 3.615, 13.263], [0.794, 8.129, 8.145], [0.125, 5.529, 6.993], [8.943, 5.505, 12.108], [8.999, 10.402, 8.573], [2.305, 1.253, 7.912], [6.162, 8.304, 10.175], [0.942, 1.291, 5.566], [7.701, 0.554, 7.87], [5.988, 5.991, 8.864], [3.509, 1.893, 8.818], [0.071, 10.109, 12.356], [8.796, 8.115, 12.514], [1.238, 6.437, 14.117], [0.524, 9.231, 5.695], [9.058, 9.682, 12.794], [6.463, 2.933, 11.912], [0.515, 4.002, 18.084], [8.339, 3.732, 8.641], [-0.383, -0.186, 15.511], [3.242, 3.494, 8.828], [4.696, 9.592, 7.384], [5.389, 7.23, 6.614], [7.774, 2.646, 6.265], [4.857, 0.524, 6.683], [4.173, 8.086, 7.292], [6.995, 2.503, 10.444], [3.883, 7.493, 8.786], [3.593, 0.827, 5.699], [8.494, 2.571, 9.832], [4.303, 9.898, 11.009], [9.691, 6.916, 11.907], [1.544, 5.079, 7.653], [6.196, 0.616, 5.785], [3.645, 3.121, 13.985], [2.212, 5.172, 13.724], [10.04, 7.315, 10.388], [0.556, 6.672, 5.927], [9.1, 1.018, 9.773], [2.752, 9.751, 13.004], [10.387, 0.167, 6.052], [2.803, 8.039, 6.431], [2.924, 4.26, 7.423], [1.396, 0.126, 13.158], [10.269, 0.291, 7.663], [4.228, 2.012, 21.054], [7.687, 0.27, 21.681], [5.28, 3.755, 22.622], [7.152, 3.297, 17.288], [1.005, 5.501, 23.599], [4.294, 5.521, 21.124], [9.619, 1.107, 16.311], [0.93, 5.5, 19.703], [4.328, 5.528, 18.9], [4.02, 8.817, 14.656], [6.583, 5.65, 19.954], [7.677, 7.174, 21.673], [8.69, 0.252, 23.377], [1.438, 3.149, 15.566], [2.674, 4.183, 19.721], [5.278, 0.254, 22.629], [7.476, 2.002, 23.723], [2.335, 7.253, 23.56], [6.168, 5.507, 22.004], [8.904, 9.937, 14.443], [8.881, 2.179, 18.856], [1.005, 8.998, 23.602], [3.273, 7.228, 21.744], [6.169, 2.003, 22.004], [0.374, 2.348, 19.579], [7.474, 5.497, 23.719], [2.639, 6.972, 19.763], [8.751, 5.239, 18.709], [4.029, 2.518, 16.798], [-0.276, 7.112, 20.394], [8.692, 3.753, 23.364], [4.453, 0.54, 14.407], [6.539, 0.085, 13.98], [2.331, 0.25, 23.55], [-0.746, 1.995, 22.66], [4.766, 0.131, 18.22], [6.169, 9.004, 22.007], [7.6, 3.734, 21.524], [1.833, 5.544, 21.766], [7.474, 8.998, 23.73], [-0.747, 5.5, 22.663], [-0.748, 8.998, 22.672], [5.278, 7.254, 22.631], [-0.035, 3.748, 24.437], [3.216, 3.769, 21.716], [3.28, 0.272, 21.762], [3.677, 9.083, 18.75], [7.265, 3.704, 19.391], [4.044, 1.797, 18.876], [0.028, 3.933, 20.596], [8.69, 7.253, 23.372], [8.225, 7.272, 19.692], [2.333, 3.754, 23.549], [1.62, 8.942, 18.382], [9.185, 9.013, 19.191], [-0.227, 0.457, 20.212], [3.418, 8.675, 16.624], [4.244, 8.97, 21.035], [1.456, 7.752, 16.674], [1.76, 8.983, 21.708], [-0.035, 0.253, 24.446], [8.166, 0.232, 19.673], [4.936, 7.498, 18.54], [5.717, 5.439, 17.212], [2.061, 2.069, 18.343], [1.004, 2.0, 23.597], [-0.036, 7.247, 24.444], [6.892, 8.96, 20.1], [0.508, 9.04, 20.0], [2.916, 5.286, 17.363], [6.624, 1.782, 20.012], [1.812, 2.026, 21.69], [6.094, 7.574, 16.676], [0.309, 6.256, 15.434], [7.447, 0.188, 17.756], [2.066, 3.649, 17.244], [4.522, 5.199, 13.539], [7.823, 3.198, 12.823], [4.862, 6.996, 14.762], [3.857, 0.843, 12.019], [5.991, 9.297, 15.4], [8.136, 7.363, 17.531], [-0.005, 8.983, 16.286], [2.189, 7.662, 14.648], [7.951, 1.573, 16.888], [7.79, 0.016, 12.34], [1.992, 1.581, 12.696], [2.793, 0.202, 19.832], [5.187, 3.632, 19.104], [0.379, 6.585, 17.925], [4.76, 2.267, 15.196], [0.572, 6.889, 12.731], [9.238, 5.984, 17.112], [0.947, 0.269, 14.698], [1.704, 3.289, 13.853]]}, "notes_on_the_results": {"known_limit": "Where our DFT code holds a lanthanide's 4f shell in the core, it uses pslibrary's PAW files with an added f projector. That projector was set by agreement with VASP, so a repeat in VASP isn't wholly independent. "}, "run_times": ["melt and quench of 2 cells with the learned potential PET-MAD, 64 runs (167 atoms): 2,048 to 5,146 s each on 4 vCPUs (AMD EPYC, Intel Xeon).", "r²SCAN relaxation in our DFT code, 127 runs (167 atoms): 100 to 1,174 s each on 16 vCPUs (AMD EPYC, Intel Xeon).", "HSE06 single point in our DFT code, 4 runs (167 atoms): 507 to 1,115 s each on 16 vCPUs (AMD EPYC, Intel Xeon)."]}